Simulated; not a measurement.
{"formula": "La2MgMnO6", "space_group": "R-3", "property": "lattice thermal conductivity", "of": {"temperature_K": 300}, "method": {"name": "the phonons' Boltzmann equation with three-phonon, four-phonon and isotope scattering but none by spins, and wave-like tunnelling between branches, on forces from r²SCAN+U", "program": "The DFT code, phono3py 4.13 and FourPhonon 1.3, with our own scripts for the force constants and the isotopes' scattering", "known_error": "In our test of r²SCAN near 300 K on 44 crystals that are bonded in three dimensions, it lay typically 13% above single crystals' measured values and 50% above polycrystals', and one in ten was off by a factor of 2. None of those was a metal or a magnet, or held hydrogen. Our tests used an earlier version of our scripts."}, "notes": ["The crystal is taken as perfectly ordered, and any mixing of its elements on one kind of site, as in a solid solution, would usually lower the conductivity, and greatly if their masses differ widely.", "The conductivity is a mean over directions, for the perfect lattice as it is at 0 K, whether or not that survives to this temperature.", "The force constants were fitted to the forces in 70 randomly displaced supercells, with Born charges found by perturbation theory with PBEsol+U, on the crystal as relaxed in that, with a U of 3.9 eV on Mn.", "The strongest bonds set the cubic forces' share, which says little of a loosely held atom.", "The carriers' medians are weighted by the heat that each mode carries, and that of the free path needn't be the product of the other two. These medians follow whichever modes still carry the heat, so more scattering can raise them.", "Branches are counted from the lowest at each wavevector.", "The phonons' mesh has 1,215 wavevectors, and a listed mode's share of the heat is that of all its equivalent wavevectors together. The modes nearest Γ also stand for the longer waves that the mesh misses, so their shares, and those of the lowest frequencies, depend on the mesh. The four-phonon rates are sampled at random, so the lifetime and share of a mode that is scattered mostly that way can be far off.", "Tunnelling between branches is in the conductivity, and is left out of the shares of the heat and of the medians.", "The grains' walls are taken to scatter every phonon. The values by axis within one grain have the bulk crystal's tunnelling.", "The heat capacity and the diffusivity too are the vibrations' alone.", "Wavevectors q are in the reciprocal axes of the conventional cell.", "The remaining notes are on the crystal's structure and ground state.", "In our tests on oxides, the gap in r²SCAN with a U missed measured ones by 0.5 eV on average, and was about as often too wide as too narrow.", "r²SCAN+U can choose the wrong magnetic order, or give one to a crystal that really has none."], "structure": {"cell": {"a": 5.517, "c": 13.282}, "sites": [["La", "6c", 0, 0, 0.2505], ["Mg", "3a", 0, 0, 0], ["Mn", "3b", 0, 0, 0.5], ["O", "18f", 0.0138, 0.4483, 0.2479]], "relaxed_in": "r²SCAN+U (U = 1.7 eV on Mn)", "starting_structure": "a calculated one from the Materials Project"}, "values": {"conductivity_W_per_m_K": 2.8, "conductivity_by_axis_W_per_m_K": {"a": 2.6, "b": 2.6, "c": 3.2}, "isotopically_pure_conductivity_W_per_m_K": 2.8, "conductivity_in_100_nm_grains_W_per_m_K": 2.5, "conductivity_by_axis_within_one_100_nm_grain_W_per_m_K": {"a": 2.3, "b": 2.3, "c": 2.9}, "frequency_below_which_heat_is_carried_in_100_nm_grains_cm-1": {"50%": 105, "90%": 417}, "percent_of_heat_by_the_lowest_three_branches_in_100_nm_grains": 47, "lattice_thermal_diffusivity_mm2_per_s": 1.0, "isochoric_heat_capacity_MJ_per_m3_K": 2.77, "heat_carriers": {"median_free_path_nm": 3.2, "median_speed_km_per_s": 2.4, "median_lifetime_ps": 1.9, "percent_of_heat_capacity_that_carries_half_the_heat": 4.1}, "frequency_below_which_heat_is_carried_cm-1": {"50%": 92, "90%": 406}, "percent_of_heat_by_frequency_cm-1": {"0 to 50": 22, "50 to 100": 31, "100 to 150": 10, "150 to 200": 7, "200 to 250": 6, "250 to 300": 3, "300 to 350": 5, "350 to 400": 6, "400 to 450": 5, "450 to 500": 2, "over 500": 4}, "percent_of_heat_by_branch": {"1": 15, "2": 29, "3": 7, "4": 5, "5": 3, "6": 3, "7 to 30": 37}, "modes_that_carry_the_most_heat": [{"branch": 2, "at": "q = (1/9, 0, 0)", "equivalent_wavevectors": 6, "frequency_cm-1": 31, "speed_km_per_s": 3.8, "lifetime_ps": 26, "percent_of_heat": 5.4}, {"branch": 2, "at": "q = (1/9, 0, 1/5)", "equivalent_wavevectors": 6, "frequency_cm-1": 35, "speed_km_per_s": 3.6, "lifetime_ps": 16, "percent_of_heat": 2.4}, {"branch": 2, "at": "q = (0, 1/9, 1/5)", "equivalent_wavevectors": 6, "frequency_cm-1": 35, "speed_km_per_s": 3.4, "lifetime_ps": 11, "percent_of_heat": 1.6}, {"branch": 1, "at": "q = (1/9, 0, 1/5)", "equivalent_wavevectors": 6, "frequency_cm-1": 33, "speed_km_per_s": 3.6, "lifetime_ps": 8.6, "percent_of_heat": 1.3}, {"branch": 1, "at": "q = (1/9, 0, 0)", "equivalent_wavevectors": 6, "frequency_cm-1": 26, "speed_km_per_s": 3.5, "lifetime_ps": 7.0, "percent_of_heat": 1.3}, {"branch": 2, "at": "q = (1/9, 0, 2/5)", "equivalent_wavevectors": 6, "frequency_cm-1": 48, "speed_km_per_s": 3.3, "lifetime_ps": 11, "percent_of_heat": 1.1}, {"branch": 1, "at": "q = (0, 1/9, 1/5)", "equivalent_wavevectors": 6, "frequency_cm-1": 34, "speed_km_per_s": 3.7, "lifetime_ps": 6.2, "percent_of_heat": 1.0}, {"branch": 1, "at": "q = (1/9, 0, 2/5)", "equivalent_wavevectors": 6, "frequency_cm-1": 46, "speed_km_per_s": 3.7, "lifetime_ps": 8.1, "percent_of_heat": 1.0}], "heat_capacity_weighted_anharmonic_linewidth_percent_of_frequency": 2.9, "cubic_forces_at_classical_thermal_displacements_percent_of_harmonic": 13, "four_phonon_percent_of_heat_carrying_phonons_scattering": 17, "tunnelling_percent_of_conductivity": 13}, "ground_state": {"method": "r²SCAN+U", "program": "dft", "energy_above_hull_meV_per_atom": 0, "magnetic_order": "antiferromagnetic"}, "notes_on_the_results": {"notes": ["The Born charges and ε∞ were averaged over the lattice's symmetry, which moved the charges by up to 6% of the largest one.", "The isotopes' scattering is by Tamura's formula, with each atom's density of modes from our own sum over 33,333 wavevectors, in place of phono3py's widths.", "The forces are those of the antiferromagnetic state that was calculated, at 0 K. Its spins then have less symmetry than the crystal, so the fit averages the force constants over their domains, and misses the harmonic forces by 1.0%. Heat that the spins carry is left out, and so is their scattering of phonons. That scattering would lower the lattice's part, above all where the spins are disordered. In our test at 300 K, MnF₂, MnO and MnTe, and NiO and Fe₂O₃ with a U, came out at 0.7 to 1.4 times their measured conductivities, but Cr₂O₃ at 3.4 times.", "The conductivity would be 22% higher without four-phonon scattering, and 2% lower in the relaxation-time approximation.", "Our own correction for the longest sound waves, which phono3py's mesh samples poorly, gives 7% of the conductivity.", "Tunnelling isn't calculated again for the mean values without four-phonon scattering, with one isotope of each element and in grains, but is held at 0.37 W/(m K).", "By the fitted force constants, the lowest optical mode at Γ is 49 cm⁻¹, with 84% of its kinetic energy on O and 16% on La; and the lowest mode of the waves that double the cell, at q = (0, 1/2, 1), is 64 cm⁻¹, with 71% of its kinetic energy on La and 29% on O.", "A separate calculation of its harmonic spectrum, by frozen waves, found no imaginary mode at its own wavevectors."]}, "run_times": {"this_property": ["Drawing of randomly displaced supercells: 2 s on 4 vCPUs (AMD EPYC).", "r²SCAN+U single point, 74 runs (spin-polarised): from 18 s (60 atoms, 6 k-points) to 1.7 min (100 atoms, 6 k-points) on 16 vCPUs, summing to 42 min.", "PBEsol+U single point (20 atoms, 36 k-points, spin-polarised): 16 s on 4 vCPUs (AMD EPYC).", "PBEsol+U single point (20 atoms, 180 k-points, spin-polarised): 18 s on 16 vCPUs (AMD EPYC).", "PBEsol+U relaxation (20 atoms, 36 k-points, spin-polarised, 8 steps): 20 s on 16 vCPUs (AMD EPYC).", "PBEsol+U single point with band energies, 2 runs (20 atoms, 180 k-points, spin-polarised): 22 s (bands at 53 k-points) and 35 s (bands at 154 k-points) on 16 vCPUs (AMD EPYC).", "PBEsol+U DFPT permittivity and Born charges with their ground state (20 atoms, 64 k-points, 64-point k-mesh for the field's response in a reduced basis, spin-polarised): 3.8 min on 16 vCPUs (AMD EPYC).", "phono3py and FourPhonon, phonon Boltzmann transport with three-phonon scattering and randomly sampled four-phonon processes, after a fit of force constants to given forces (10 atoms, 1,215 three-phonon q-points): 5.6 min on 16 vCPUs (AMD EPYC).", "Together these used 14 vCPU-hours."]}}